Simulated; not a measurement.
{"formula": "K6InTe4Cl", "space_group": "P6_3mc", "property": "orbital make-up of the electronic states", "method": {"name": "r²SCAN+rVV10, with Löwdin's projections of the states", "program": "our DFT code", "known_error": "In our tests on 61 crystals, our DFT code and VASP agreed within 0.05 eV on a centre and 1 point on a share nine times in ten, but another choice of orbitals often changes a share by 10 to 60% of itself, and typically moves a centre by 0.1 eV, or by 0.3 for an early metal's d and 0.7 for a metal's p."}, "notes": ["Our DFT code projects the states on free atoms' orbitals, made orthogonal by Löwdin's method, and our own script averages over energy, so counts and shares are approximate.", "A shell's centre is the mean energy of the middle 80% of its filled states, over all its element's atoms, and its marks are the means around their 10% and 90% points. Its count includes its share of the bonds, so a formally empty shell has one too.", "Energies are from the valence-band top, and states are counted down to −17 eV. A shell may have gaps between its marks, so its centre is a mean and needn't be a level. Weight in a distant band can pull a mark far out, and the centre too.", "The shares of the highest filled and the lowest empty state are means over any states that are degenerate with them. Those within 0.3 eV can differ, since a flatter band nearby can outweigh that state.", "The rest of the states lies in shells that aren't named, such as most elements' outer s, or in no orbital, as between the atoms. At the lowest empty state it is so large that the named shells are a poor description. Most metals' empty p shells aren't projected on, so their neighbours' counts and shares take in part of that weight.", "These states are calculated without spin–orbit coupling, which would split In 5p and Te 5p.", "The remaining notes are on the crystal's structure and ground state.", "The gap in r²SCAN+rVV10 is typically 20 to 30% too narrow, by our tests.", "With spin–orbit coupling a gap in r²SCAN+rVV10 is usually too narrow, so it needn't be nearer the real one than the gap without."], "caution": "The crystal's structure or ground state is in some doubt; see the notes after the results.", "structure": {"cell": {"a": 11.31, "c": 7.908}, "sites": [["K", "6c", 0.1244, 0.8756, 0], ["K", "6c", 0.4805, 0.5195, 0.2989], ["In", "2b", "1/3", "2/3", 0.6824], ["Te", "2b", "1/3", "2/3", 0.0361], ["Te", "6c", 0.1979, 0.8021, 0.5752], ["Cl", "2a", 0, 0, 0.2571]], "relaxed_in": "r²SCAN+rVV10", "starting_structure": "a measured one from the Crystallography Open Database"}, "values": {"filled_shells": {"K 3p": {"electrons_per_atom": 6.0, "centre_eV": -13.55, "lower_mark_eV": -13.7, "upper_mark_eV": -13.4}, "In 5s": {"electrons_per_atom": 1.1, "centre_eV": -5.43, "lower_mark_eV": -10.1, "upper_mark_eV": -4.4}, "In 5p": {"electrons_per_atom": 1.9, "centre_eV": null, "lower_mark_eV": null, "upper_mark_eV": -1.5}, "Te 5s": {"electrons_per_atom": 1.8, "centre_eV": -9.52, "lower_mark_eV": -10.1, "upper_mark_eV": -8.2}, "Te 5p": {"electrons_per_atom": 5.0, "centre_eV": -0.87, "lower_mark_eV": -2.4, "upper_mark_eV": -0.2}, "Cl 3p": {"electrons_per_atom": 5.8, "centre_eV": -2.59, "lower_mark_eV": -2.9, "upper_mark_eV": -2.0}}, "shares_within_0.3_eV_of_the_valence_band_top_percent": {"Te 5p": 96, "Cl 3p": 1, "the rest": 3}, "shares_within_0.3_eV_of_the_conduction_band_bottom_percent": {"Te 5p": 35, "In 5s": 32, "Te 5s": 7, "In 5p": 1, "Cl 3p": 1, "the rest": 24}, "shares_of_the_highest_filled_state_percent": {"Te 5p": 98, "the rest": 2}, "shares_of_the_lowest_empty_state_percent": {"Te 5p": 23, "In 5s": 19, "Te 5s": 17, "the rest": 41}}, "ground_state": {"method": "r²SCAN+rVV10", "program": "our DFT code", "energy_above_hull_meV_per_atom": 0, "magnetic_order": "none"}, "notes_on_the_results": {"notes": ["Part of In 5p lies far down, among the s bands, which pull its lower mark down to −9.5 eV, and can pull its centre too, which comes out at −3.77 eV, so neither is given as a value.", "The highest energy at which K 3p holds most of the states is −13.21 eV, and the next band begins 3.05 eV above that.", "The remaining notes are on the crystal's structure and ground state.", "The ground state's band edges weren't searched for again with spin–orbit coupling, so its gap with that may be too wide."]}, "run_times": {"this_property": ["Our DFT code, r²SCAN+rVV10 single point with density of states (24 atoms, 36 k-points, 252-point k-mesh for the density of states): 97 s on 16 vCPUs (AMD EPYC)."]}}